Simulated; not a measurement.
{"formula": "NiPtZnAl", "space_group": "F-43m", "property": "optical response and colour of a metal", "method": {"name": "r²SCAN", "program": "dft", "known_error": "In our tests on 21 metals, its reflectance near 633 nm missed the measured one by 4 percentage points in the median, but by 19 to 28 in copper, TiN and AuAl₂, and in an earlier test by 38 in VN."}, "notes": ["The spectrum is that of independent particles, without local fields or spin–orbit coupling. The free electrons' damping isn't calculated, but taken as 0.1 eV. The transitions between bands are smeared by 0.1 eV, and their lifetimes, which would smooth peaks and dips, are left out.", "A reflectance is a flat surface's at normal incidence, and the colour is that of its mirror reflection in daylight. They and ε are means over polarisations. The film is free-standing and has that mean ε, and the sunlight is AM1.5G. The sphere is far smaller than the wavelength, and a value for a range is a mean over photon energy. The dip is the lowest clear local minimum from 390 to 750 nm, and its place is only rough.", "The lowest plasmon is taken as the first energy at which ε₁ rises through zero with an ε₂ under 2, or under 5 if that zero is sharp. The strongest peak of energy loss can lie far higher. Over 8 eV ε₁ often grazes zero, so the plasmon can be many eV wide, and another zero could have counted. Its energy hasn't been tested against measurement."], "values": {"unscreened_plasma_energy_of_free_electrons_eV": 7.36, "lowest_plasmon_eV": 18.26, "interband_onset_eV": null, "reflectance_percent": {"450 nm": 50, "550 nm": 42, "633 nm": 56, "650 nm": 57}, "permittivity_at_633_nm": {"ε1": -5.2, "ε2": 9.7}, "dip_in_reflectance": {"wavelength_nm": 540, "reflectance_percent": 42}, "interband_ε2": {"0.5 eV": 22, "0.75 eV": 7.2, "1 eV": 6.0, "1.25 eV": 7.8, "1.5 eV": 8.6, "2 eV": 8.7, "3 eV": 8.6, "5 eV": 6.3}, "plasmonic_quality_−ε1/ε2_at_633_nm": 0.54, "colour_CIELAB": {"L*": 73, "a*": 9, "b*": -3, "C*": 10}, "sunlight_absorbed_by_an_opaque_piece_percent": 34, "daylight_through_a_10_nm_film_percent": 40, "absorption_of_a_small_sphere_in_water_um2_per_um3": {"400 to 700 nm": 24, "700 to 1350 nm": 6.1}, "mean_interband_ε2_from_800_to_2500_nm": 8.6}, "structure": {"cell": {"a": 5.936}, "sites": [["Ni", "4a", 0, 0, 0], ["Pt", "4b", 0.5, 0.5, 0.5], ["Zn", "4c", 0.25, 0.25, 0.25], ["Al", "4d", 0.75, 0.75, 0.75]], "relaxed_in": "r²SCAN", "starting_structure": "a calculated one from the Alexandria database"}, "ground_state": {"method": "r²SCAN", "program": "dft", "energy_above_hull_meV_per_atom": 31, "magnetic_order": "none"}, "notes_on_the_results": {"notes": ["The mean ε₁ first rises through zero at 2.27 eV, but with an ε₂ of 9.8 that is too damped to count as a plasmon. The lowest zero that is sharp, or has little loss, is the plasmon at 18.26 eV.", "Up to 8 eV, the mean ε₂ of the transitions between bands has local peaks of 13 at 2.6 eV and 8.0 at 5.8 eV. It is already over 1 at 0.3 eV, the lowest energy that is looked at, so no onset is given. A clear window, in which it stays under 1 just above the plasmon, is looked for only where the plasmon lies under 5 eV.", "Between 0.5 and 5 eV, a small sphere of it in water absorbs with its most prominent peak at 2.12 eV, where its cross-section for each volume is 25 μm² per μm³ and ε is −2.5 + 8.9i. By 5 eV that cross-section has risen further, to 46. The sphere's plasmon needs ε₁ near −3.5 and a small ε₂."]}, "run_times": {"this_property": ["r²SCAN single point with independent-particle optics (4 atoms, 11×11×11 k-mesh, 55 bands, k·p interpolation between the k-points): 26 s on 4 vCPUs (AMD EPYC)."]}}